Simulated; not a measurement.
{"material": "amorphous Al₀.₇B₀.₃O₁.₅ on GaN", "family": "amorphous insulators on GaN and silicon carbide", "design": {"channel": "GaN", "host": "Al", "guest": "B", "share": 0.3, "nitrogen": 0}, "what": "one periodic stack of amorphous Al₀.₇B₀.₃O₁.₅ and GaN(0001), with two interfaces", "formula": "Al38Ga120B16H18N120O90", "method": "Quenched from the melt with the learned potential PET-MAD, and partly relaxed in r²SCAN with the channel's inner planes held. The barriers use this stack's line-up, HSE06 edges for the channel, and dielectric-dependent PBE0 edges for the vibrating glass. The channel is two mirrored halves, whose backs are capped with hydrogen and face each other across a gap.", "check_against_measurements": {"summary": "Barriers for holes were compared with 18 photoemission values from three groups, mostly of simple oxides on GaN. A change of insulator within one group's values was 0.63 eV off, against 1.03 eV for predicting no change, but among the metal oxides alone it was hardly better than predicting no change. Barriers for electrons failed the same check (1.6 eV off, no better than no change), and oxynitrides, the interface's own dipole and the other properties are unchecked.", "properties": {"barrier for holes": {"bar": "missed, with an error in a change of 0.63 eV, where 0.5 was allowed and predicting no change gives 1.03", "least_change_taken_as_resolved": "0.65 eV"}}, "failed": {"barrier for electrons": "an error in a change of 1.63 eV, against a bar of 0.50 and 1.60 for predicting no change"}}, "known_limit": "Against 12 measured cases on GaN and SiC, ten of this method's conduction edges were within about 0.8 eV, as often high as low. MgO's was about 3 eV too low, and that of an oxide of Al and Ti 1.5 eV too high. So a change in the barrier for electrons between insulators was no better than predicting none.", "caveats": ["By our own rule, a cell is partly crystallised if its cations' strongest Bragg peak is over half a perfect crystal's. Glassy ones have 0.15 to 0.4 of it, and some lie between.", "The hybrid's gaps of these glasses can miss those of real films by about 2 eV either way. Silica's is 9.9 eV against a measured 8.9 (Afanas'ev and Stesmans, 2000), and MgO's barriers on GaN are 2.3 eV for holes and 0.1 for electrons, against a measured 1.2 and 2.8 (Supardan and colleagues, 2019)."], "against_photoemission": "This very pair wasn't compared. In the check's Al₂O₃ on GaN, the insulator's conduction edge over the channel's valence edge is 0.13 eV above the median of 3 series of measurements (whose values span 0.8 eV), and the barrier for holes is within 0.1 eV of the median of 2 series of measurements (whose values span 0.8 eV). This design may miss by another amount.", "quench_ps": 14.1, "partly_crystallised": false, "strongest_bragg_peak_of_the_cations": 0.165, "barriers_ev": {"electrons": 3.443, "holes": 1.563}, "r2scan_gap_at_one_k_point_ev": 1.841, "largest_force_left_ev_angstrom": 0.096, "structure_from_learned_potential": {"lattice_angstrom": [[9.567, 5.524, 0.0], [-9.567, 5.524, 0.0], [0.0, 0.0, 47.186]], "sites_fractional": [["Ga", 0.0067, 0.4955, 0.593], ["Ga", 0.1723, 0.836, 0.5971], ["Ga", 0.0015, 0.0001, 0.597], ["Ga", 0.1773, 0.3346, 0.5928], ["Ga", 0.3328, 0.6637, 0.5927], ["Ga", 0.3357, 0.166, 0.5956], ["Ga", 0.5004, 0.5015, 0.5907], ["Ga", 0.6678, 0.8317, 0.5941], ["Ga", 0.5036, 0.9987, 0.594], ["Ga", 0.668, 0.3309, 0.5907], ["Ga", 0.8277, 0.655, 0.5959], ["Ga", 0.8408, 0.1668, 0.5939], ["N", 0.1654, 0.6691, 0.581], ["N", 0.3372, 0.9999, 0.5814], ["N", 0.1684, 0.1608, 0.5812], ["N", 0.3347, 0.5024, 0.578], ["N", 0.4992, 0.8317, 0.5806], ["N", 0.4991, 0.3304, 0.5797], ["N", 0.6709, 0.6678, 0.5803], ["N", 0.8392, 0.0003, 0.581], ["N", 0.6722, 0.1645, 0.5805], ["N", 0.8394, 0.4959, 0.5805], ["N", 0.9984, 0.8288, 0.5845], ["N", 0.0061, 0.3295, 0.5803], ["Ga", 0.1665, 0.6679, 0.5396], ["Ga", 0.3336, 0.9999, 0.54], ["Ga", 0.1667, 0.1651, 0.5399], ["Ga", 0.333, 0.5005, 0.538], ["Ga", 0.4999, 0.8331, 0.5394], ["Ga", 0.4985, 0.332, 0.5388], ["Ga", 0.6679, 0.6675, 0.5393], ["Ga", 0.8349, 0.0002, 0.5398], ["Ga", 0.6674, 0.1656, 0.5391], ["Ga", 0.8348, 0.5005, 0.5392], ["Ga", 0.9999, 0.8329, 0.5412], ["Ga", 0.0007, 0.3325, 0.5391], ["N", 0.0, 0.5, 0.526], ["N", 0.1667, 0.8333, 0.526], ["N", 0.0, 0.0, 0.526], ["N", 0.1667, 0.3333, 0.526], ["N", 0.3333, 0.6667, 0.526], ["N", 0.3333, 0.1667, 0.526], ["N", 0.5, 0.5, 0.526], ["N", 0.6667, 0.8333, 0.526], ["N", 0.5, 0.0, 0.526], ["N", 0.6667, 0.3333, 0.526], ["N", 0.8333, 0.6667, 0.526], ["N", 0.8333, 0.1667, 0.526], ["Ga", 0.0, 0.5, 0.4845], ["Ga", 0.1667, 0.8333, 0.4845], ["Ga", 0.0, 0.0, 0.4845], ["Ga", 0.1667, 0.3333, 0.4845], ["Ga", 0.3333, 0.6667, 0.4845], ["Ga", 0.3333, 0.1667, 0.4845], ["Ga", 0.5, 0.5, 0.4845], ["Ga", 0.6667, 0.8333, 0.4845], ["Ga", 0.5, 0.0, 0.4845], ["Ga", 0.6667, 0.3333, 0.4845], ["Ga", 0.8333, 0.6667, 0.4845], ["Ga", 0.8333, 0.1667, 0.4845], ["N", 0.1667, 0.6667, 0.471], ["N", 0.3333, 1.0, 0.471], ["N", 0.1667, 0.1667, 0.471], ["N", 0.3333, 0.5, 0.471], ["N", 0.5, 0.8333, 0.471], ["N", 0.5, 0.3333, 0.471], ["N", 0.6667, 0.6667, 0.471], ["N", 0.8333, 1.0, 0.471], ["N", 0.6667, 0.1667, 0.471], ["N", 0.8333, 0.5, 0.471], ["N", 0.0, 0.8333, 0.471], ["N", 1.0, 0.3333, 0.471], ["Ga", 0.1667, 0.6667, 0.4295], ["Ga", 0.3333, 1.0, 0.4295], ["Ga", 0.1667, 0.1667, 0.4295], ["Ga", 0.3333, 0.5, 0.4295], ["Ga", 0.5, 0.8333, 0.4295], ["Ga", 0.5, 0.3333, 0.4295], ["Ga", 0.6667, 0.6667, 0.4295], ["Ga", 0.8333, 1.0, 0.4295], ["Ga", 0.6667, 0.1667, 0.4295], ["Ga", 0.8333, 0.5, 0.4295], ["Ga", 0.0, 0.8333, 0.4295], ["Ga", 1.0, 0.3333, 0.4295], ["N", 0.0, 0.5, 0.4159], ["N", 0.1667, 0.8333, 0.4159], ["N", 0.0, 0.0, 0.4159], ["N", 0.1667, 0.3333, 0.4159], ["N", 0.3333, 0.6667, 0.4159], ["N", 0.3333, 0.1667, 0.4159], ["N", 0.5, 0.5, 0.4159], ["N", 0.6667, 0.8333, 0.4159], ["N", 0.5, 0.0, 0.4159], ["N", 0.6667, 0.3333, 0.4159], ["N", 0.8333, 0.6667, 0.4159], ["N", 0.8333, 0.1667, 0.4159], ["Ga", 0.0, 0.5, 0.3745], ["Ga", 0.1667, 0.8333, 0.3745], ["Ga", 0.0, 0.0, 0.3745], ["Ga", 0.1667, 0.3333, 0.3745], ["Ga", 0.3333, 0.6667, 0.3745], ["Ga", 0.3333, 0.1667, 0.3745], ["Ga", 0.5, 0.5, 0.3745], ["Ga", 0.6667, 0.8333, 0.3745], ["Ga", 0.5, 0.0, 0.3745], ["Ga", 0.6667, 0.3333, 0.3745], ["Ga", 0.8333, 0.6667, 0.3745], ["Ga", 0.8333, 0.1667, 0.3745], ["N", 0.1667, 0.6667, 0.3609], ["N", 0.3333, 1.0, 0.3609], ["N", 0.1667, 0.1667, 0.3609], ["N", 0.3333, 0.5, 0.3609], ["N", 0.5, 0.8333, 0.3609], ["N", 0.5, 0.3333, 0.3609], ["N", 0.6667, 0.6667, 0.3609], ["N", 0.8333, 1.0, 0.3609], ["N", 0.6667, 0.1667, 0.3609], ["N", 0.8333, 0.5, 0.3609], ["N", 0.0, 0.8333, 0.3609], ["N", 1.0, 0.3333, 0.3609], ["H", 0.3333, 1.0, 0.3393], ["H", 0.1667, 0.1667, 0.3393], ["H", 0.3333, 0.5, 0.3393], ["H", 0.5, 0.8333, 0.3393], ["H", 0.6667, 0.6667, 0.3393], ["H", 0.6667, 0.1667, 0.3393], ["H", 0.8333, 0.5, 0.3393], ["H", 0.0, 0.8333, 0.3393], ["H", 1.0, 0.3333, 0.3393], ["Ga", 0.0085, 0.4989, 0.0015], ["Ga", 0.1773, 0.8415, 0.0012], ["Ga", 0.0062, 0.0126, 0.0037], ["Ga", 0.1618, 0.3259, 0.9995], ["Ga", 0.3356, 0.6586, 0.0007], ["Ga", 0.3417, 0.1669, 0.9998], ["Ga", 0.4964, 0.493, 0.0007], ["Ga", 0.6702, 0.8314, 0.9965], ["Ga", 0.513, 0.0044, 0.0008], ["Ga", 0.6701, 0.336, 0.0002], ["Ga", 0.8444, 0.6738, 0.9994], ["Ga", 0.8387, 0.1711, 0.0009], ["N", 0.1722, 0.671, 0.0133], ["N", 0.3434, 0.0028, 0.0142], ["N", 0.1776, 0.1675, 0.0143], ["N", 0.3312, 0.4913, 0.0152], ["N", 0.5039, 0.8301, 0.0122], ["N", 0.5044, 0.3321, 0.0144], ["N", 0.6705, 0.664, 0.0115], ["N", 0.8336, 0.9997, 0.0129], ["N", 0.6727, 0.1718, 0.0149], ["N", 0.8408, 0.5042, 0.0122], ["N", 0.0074, 0.8422, 0.0132], ["N", 0.0024, 0.3339, 0.0159], ["Ga", 0.1677, 0.6671, 0.055], ["Ga", 0.3352, 0.0011, 0.0552], ["Ga", 0.1693, 0.1681, 0.0556], ["Ga", 0.3327, 0.4982, 0.0556], ["Ga", 0.5006, 0.8328, 0.0543], ["Ga", 0.5005, 0.333, 0.0553], ["Ga", 0.6669, 0.6665, 0.054], ["Ga", 0.8321, 0.9997, 0.055], ["Ga", 0.6673, 0.1676, 0.0555], ["Ga", 0.8341, 0.5, 0.0546], ["Ga", 0.0009, 0.834, 0.0553], ["Ga", 0.0004, 0.3332, 0.0559], ["N", 0.0, 0.5, 0.0686], ["N", 0.1667, 0.8333, 0.0686], ["N", 0.0, 0.0, 0.0686], ["N", 0.1667, 0.3333, 0.0686], ["N", 0.3333, 0.6667, 0.0686], ["N", 0.3333, 0.1667, 0.0686], ["N", 0.5, 0.5, 0.0686], ["N", 0.6667, 0.8333, 0.0686], ["N", 0.5, 0.0, 0.0686], ["N", 0.6667, 0.3333, 0.0686], ["N", 0.8333, 0.6667, 0.0686], ["N", 0.8333, 0.1667, 0.0686], ["Ga", 0.0, 0.5, 0.1101], ["Ga", 0.1667, 0.8333, 0.1101], ["Ga", 0.0, 0.0, 0.1101], ["Ga", 0.1667, 0.3333, 0.1101], ["Ga", 0.3333, 0.6667, 0.1101], ["Ga", 0.3333, 0.1667, 0.1101], ["Ga", 0.5, 0.5, 0.1101], ["Ga", 0.6667, 0.8333, 0.1101], ["Ga", 0.5, 0.0, 0.1101], ["Ga", 0.6667, 0.3333, 0.1101], ["Ga", 0.8333, 0.6667, 0.1101], ["Ga", 0.8333, 0.1667, 0.1101], ["N", 0.1667, 0.6667, 0.1236], ["N", 0.3333, 1.0, 0.1236], ["N", 0.1667, 0.1667, 0.1236], ["N", 0.3333, 0.5, 0.1236], ["N", 0.5, 0.8333, 0.1236], ["N", 0.5, 0.3333, 0.1236], ["N", 0.6667, 0.6667, 0.1236], ["N", 0.8333, 1.0, 0.1236], ["N", 0.6667, 0.1667, 0.1236], ["N", 0.8333, 0.5, 0.1236], ["N", 0.0, 0.8333, 0.1236], ["N", 1.0, 0.3333, 0.1236], ["Ga", 0.1667, 0.6667, 0.1651], ["Ga", 0.3333, 1.0, 0.1651], ["Ga", 0.1667, 0.1667, 0.1651], ["Ga", 0.3333, 0.5, 0.1651], ["Ga", 0.5, 0.8333, 0.1651], ["Ga", 0.5, 0.3333, 0.1651], ["Ga", 0.6667, 0.6667, 0.1651], ["Ga", 0.8333, 1.0, 0.1651], ["Ga", 0.6667, 0.1667, 0.1651], ["Ga", 0.8333, 0.5, 0.1651], ["Ga", 0.0, 0.8333, 0.1651], ["Ga", 1.0, 0.3333, 0.1651], ["N", 0.0, 0.5, 0.1787], ["N", 0.1667, 0.8333, 0.1787], ["N", 0.0, 0.0, 0.1787], ["N", 0.1667, 0.3333, 0.1787], ["N", 0.3333, 0.6667, 0.1787], ["N", 0.3333, 0.1667, 0.1787], ["N", 0.5, 0.5, 0.1787], ["N", 0.6667, 0.8333, 0.1787], ["N", 0.5, 0.0, 0.1787], ["N", 0.6667, 0.3333, 0.1787], ["N", 0.8333, 0.6667, 0.1787], ["N", 0.8333, 0.1667, 0.1787], ["Ga", 0.0, 0.5, 0.2202], ["Ga", 0.1667, 0.8333, 0.2202], ["Ga", 0.0, 0.0, 0.2202], ["Ga", 0.1667, 0.3333, 0.2202], ["Ga", 0.3333, 0.6667, 0.2202], ["Ga", 0.3333, 0.1667, 0.2202], ["Ga", 0.5, 0.5, 0.2202], ["Ga", 0.6667, 0.8333, 0.2202], ["Ga", 0.5, 0.0, 0.2202], ["Ga", 0.6667, 0.3333, 0.2202], ["Ga", 0.8333, 0.6667, 0.2202], ["Ga", 0.8333, 0.1667, 0.2202], ["N", 0.1667, 0.6667, 0.2337], ["N", 0.3333, 1.0, 0.2337], ["N", 0.1667, 0.1667, 0.2337], ["N", 0.3333, 0.5, 0.2337], ["N", 0.5, 0.8333, 0.2337], ["N", 0.5, 0.3333, 0.2337], ["N", 0.6667, 0.6667, 0.2337], ["N", 0.8333, 1.0, 0.2337], ["N", 0.6667, 0.1667, 0.2337], ["N", 0.8333, 0.5, 0.2337], ["N", 0.0, 0.8333, 0.2337], ["N", 1.0, 0.3333, 0.2337], ["H", 0.3333, 1.0, 0.2553], ["H", 0.1667, 0.1667, 0.2553], ["H", 0.3333, 0.5, 0.2553], ["H", 0.5, 0.8333, 0.2553], ["H", 0.6667, 0.6667, 0.2553], ["H", 0.6667, 0.1667, 0.2553], ["H", 0.8333, 0.5, 0.2553], ["H", 0.0, 0.8333, 0.2553], ["H", 1.0, 0.3333, 0.2553], ["Al", 0.6472, 0.7392, 0.9286], ["O", 0.363, 0.4379, 0.6703], ["O", 0.8408, 0.9013, 0.8448], ["O", 0.3072, 0.5808, 0.9649], ["O", 0.297, 0.6478, 0.6306], ["B", 0.9892, 0.9419, 0.8501], ["O", 0.6375, 0.6971, 0.6939], ["O", 0.9376, 0.9668, 0.693], ["O", 0.03, 0.8792, 0.8266], ["O", 0.6706, 0.2413, 0.7285], ["B", 0.4865, 0.0681, 0.9006], ["Al", 0.7144, 0.748, 0.7574], ["Al", 0.0446, 0.5364, 0.7401], ["O", 0.1024, 0.4233, 0.7273], ["O", 0.3807, 0.0617, 0.7377], ["O", 0.0457, 0.2631, 0.6749], ["O", 0.7904, 0.9057, 0.7373], ["O", 0.1722, 0.4302, 0.9299], ["Al", 0.8802, 0.7291, 0.8135], ["O", 0.1232, 0.2216, 0.7259], ["Al", 0.9187, 0.4674, 0.8981], ["O", 0.5011, 0.5878, 0.8705], ["O", 0.3799, 0.9458, 0.9119], ["O", 0.0746, 0.0886, 0.8524], ["O", 0.5408, 0.0388, 0.6338], ["O", 0.2279, 0.3444, 0.6296], ["O", 0.8508, 0.5092, 0.8688], ["Al", 0.9892, 0.3097, 0.9461], ["O", 0.0253, 0.0246, 0.6373], ["O", 0.3114, 0.823, 0.7541], ["Al", 0.5354, 0.5157, 0.6908], ["B", 0.6774, 0.4591, 0.6427], ["O", 0.5227, 0.0062, 0.7815], ["O", 0.3394, 0.9038, 0.6941], ["B", 0.735, 0.5124, 0.8603], ["O", 0.6527, 0.3415, 0.9603], ["B", 0.0395, 0.2835, 0.7318], ["O", 0.146, 0.7768, 0.8567], ["O", 0.3968, 0.7323, 0.8796], ["O", 0.4627, 0.6358, 0.9199], ["O", 0.7622, 0.0277, 0.7878], ["Al", 0.438, 0.5269, 0.752], ["O", 0.9114, 0.5814, 0.9244], ["O", 0.8637, 0.4494, 0.7416], ["O", 0.0655, 0.2274, 0.9676], ["Al", 0.6772, 0.0101, 0.6462], ["Al", 0.4189, 0.766, 0.8341], ["B", 0.7075, 0.5561, 0.7358], ["Al", 0.9859, 0.7701, 0.7133], ["O", 0.5363, 0.7182, 0.7533], ["O", 0.6878, 0.8352, 0.9589], ["O", 0.0732, 0.8423, 0.6796], ["Al", 0.2559, 0.5776, 0.7942], ["O", 0.915, 0.7078, 0.961], ["Al", 0.096, 0.5897, 0.8488], ["O", 0.2677, 0.9946, 0.7986], ["O", 0.7726, 0.5825, 0.6318], ["Al", 0.9426, 0.0819, 0.6645], ["O", 0.6067, 0.4162, 0.8682], ["O", 0.7527, 0.275, 0.7771], ["Al", 0.2444, 0.8781, 0.7263], ["O", 0.2002, 0.8736, 0.6361], ["Al", 0.766, 0.043, 0.7487], ["O", 0.6408, 0.3262, 0.6299], ["Al", 0.2036, 0.7971, 0.6702], ["B", 0.0816, 0.8191, 0.8789], ["O", 0.6732, 0.8692, 0.6308], ["Al", 0.2528, 0.7326, 0.8977], ["B", 0.9951, 0.5635, 0.7969], ["O", 0.5307, 0.0386, 0.9622], ["O", 0.3059, 0.475, 0.7762], ["O", 0.3959, 0.4397, 0.7188], ["O", 0.0883, 0.6931, 0.7218], ["Al", 0.5056, 0.1696, 0.6484], ["O", 0.6487, 0.7968, 0.893], ["Al", 0.2351, 0.3199, 0.6951], ["Al", 0.2258, 0.9391, 0.8325], ["O", 0.2474, 0.6073, 0.8322], ["O", 0.8186, 0.2013, 0.9635], ["O", 0.653, 0.115, 0.8329], ["Al", 0.168, 0.0129, 0.655], ["B", 0.2163, 0.1507, 0.8574], ["O", 0.5495, 0.1724, 0.6838], ["Al", 0.9469, 0.3343, 0.6586], ["O", 0.557, 0.0867, 0.8768], ["O", 0.2007, 0.6679, 0.9333], ["B", 0.5393, 0.0416, 0.8492], ["O", 0.4525, 0.4382, 0.9634], ["Al", 0.0775, 0.7279, 0.9398], ["O", 0.1541, 0.622, 0.6694], ["Al", 0.6902, 0.2153, 0.943], ["B", 0.8318, 0.6299, 0.9375], ["Al", 0.7487, 0.8716, 0.6998], ["O", 0.6219, 0.5536, 0.7575], ["O", 0.2036, 0.8696, 0.9618], ["O", 0.7561, 0.6336, 0.8437], ["O", 0.5395, 0.1829, 0.9197], ["B", 0.3552, 0.4278, 0.6412], ["O", 0.7162, 0.6245, 0.9287], ["B", 0.7644, 0.3193, 0.75], ["Al", 0.093, 0.0559, 0.7136], ["O", 0.6552, 0.4626, 0.7151], ["Al", 0.488, 0.3148, 0.9426], ["O", 0.4812, 0.5, 0.6285], ["O", 0.0478, 0.4681, 0.6317], ["O", 0.9926, 0.8657, 0.8763], ["O", 0.0473, 0.4827, 0.9633], ["Al", 0.6802, 0.7418, 0.8588], ["O", 0.8604, 0.3131, 0.9187], ["O", 0.5964, 0.8017, 0.8336], ["O", 0.9316, 0.6379, 0.7911], ["O", 0.612, 0.4334, 0.6682], ["O", 0.5947, 0.9734, 0.7328], ["O", 0.4045, 0.7465, 0.7957], ["O", 0.8467, 0.1695, 0.6352], ["Al", 0.3658, 0.993, 0.7723], ["O", 0.9066, 0.2012, 0.7398], ["O", 0.0955, 0.5538, 0.8849], ["O", 0.105, 0.926, 0.7319], ["Al", 0.6761, 0.1265, 0.7972], ["O", 0.3423, 0.1435, 0.6358], ["O", 0.7836, 0.7893, 0.7924], ["O", 0.837, 0.3693, 0.677], ["O", 0.1261, 0.8006, 0.9048], ["Al", 0.354, 0.4711, 0.9364], ["Al", 0.4753, 0.8383, 0.7628], ["O", 0.9809, 0.5001, 0.8221], ["O", 0.2747, 0.0653, 0.8588], ["O", 0.2954, 0.2906, 0.8608], ["Al", 0.5185, 0.0719, 0.7164], ["Al", 0.7522, 0.906, 0.8135], ["O", 0.7543, 0.0104, 0.6785], ["B", 0.1728, 0.5817, 0.6438], ["O", 0.209, 0.1399, 0.6846], ["O", 0.4146, 0.9256, 0.8404], ["Al", 0.4486, 0.4063, 0.8768], ["B", 0.1866, 0.5473, 0.9479], ["O", 0.4151, 0.3698, 0.9145], ["O", 0.0948, 0.5609, 0.7777], ["Al", 0.3697, 0.0068, 0.9471], ["Al", 0.6928, 0.3438, 0.6958], ["O", 0.8267, 0.6883, 0.7335], ["B", 0.4873, 0.6827, 0.8902], ["O", 0.3577, 0.1549, 0.96]]}, "structure_after_r2scan": {"lattice_angstrom": [[9.567, 5.524, 0.0], [-9.567, 5.524, 0.0], [0.0, 0.0, 47.186]], "sites_fractional": [["Ga", 0.003, 0.4956, 0.5932], ["Ga", 0.1676, 0.8362, 0.5974], ["Ga", 0.9973, 0.0007, 0.5972], ["Ga", 0.1735, 0.3343, 0.5928], ["Ga", 0.3286, 0.6631, 0.5931], ["Ga", 0.331, 0.1655, 0.5958], ["Ga", 0.4966, 0.5011, 0.5911], ["Ga", 0.6641, 0.8326, 0.5944], ["Ga", 0.4991, 0.9988, 0.5942], ["Ga", 0.664, 0.331, 0.5916], ["Ga", 0.8244, 0.6554, 0.596], ["Ga", 0.8371, 0.167, 0.5944], ["N", 0.1618, 0.6693, 0.5811], ["N", 0.3332, 0.9998, 0.5816], ["N", 0.165, 0.1607, 0.5812], ["N", 0.3315, 0.5025, 0.578], ["N", 0.495, 0.8316, 0.5808], ["N", 0.4957, 0.3301, 0.5799], ["N", 0.6673, 0.6682, 0.5806], ["N", 0.8357, 0.0011, 0.5811], ["N", 0.6689, 0.165, 0.5808], ["N", 0.8355, 0.4953, 0.5807], ["N", 0.9946, 0.8294, 0.5844], ["N", 0.0026, 0.3296, 0.5805], ["Ga", 0.1662, 0.668, 0.5398], ["Ga", 0.3331, 0.9999, 0.5402], ["Ga", 0.1664, 0.1651, 0.54], ["Ga", 0.3328, 0.5006, 0.5382], ["Ga", 0.4993, 0.833, 0.5396], ["Ga", 0.4982, 0.332, 0.5391], ["Ga", 0.6675, 0.6677, 0.5395], ["Ga", 0.8346, 0.0004, 0.54], ["Ga", 0.6672, 0.1659, 0.5394], ["Ga", 0.8342, 0.5002, 0.5394], ["Ga", 0.9993, 0.833, 0.5413], ["Ga", 0.0003, 0.3325, 0.5393], ["N", 0.0, 0.5, 0.526], ["N", 0.1667, 0.8333, 0.526], ["N", 0.0, 0.0, 0.526], ["N", 0.1667, 0.3333, 0.526], ["N", 0.3333, 0.6667, 0.526], ["N", 0.3333, 0.1667, 0.526], ["N", 0.5, 0.5, 0.526], ["N", 0.6667, 0.8333, 0.526], ["N", 0.5, 0.0, 0.526], ["N", 0.6667, 0.3333, 0.526], ["N", 0.8333, 0.6667, 0.526], ["N", 0.8333, 0.1667, 0.526], ["Ga", 0.0, 0.5, 0.4845], ["Ga", 0.1667, 0.8333, 0.4845], ["Ga", 0.0, 0.0, 0.4845], ["Ga", 0.1667, 0.3333, 0.4845], ["Ga", 0.3333, 0.6667, 0.4845], ["Ga", 0.3333, 0.1667, 0.4845], ["Ga", 0.5, 0.5, 0.4845], ["Ga", 0.6667, 0.8333, 0.4845], ["Ga", 0.5, 0.0, 0.4845], ["Ga", 0.6667, 0.3333, 0.4845], ["Ga", 0.8333, 0.6667, 0.4845], ["Ga", 0.8333, 0.1667, 0.4845], ["N", 0.1667, 0.6667, 0.471], ["N", 0.3333, 1.0, 0.471], ["N", 0.1667, 0.1667, 0.471], ["N", 0.3333, 0.5, 0.471], ["N", 0.5, 0.8333, 0.471], ["N", 0.5, 0.3333, 0.471], ["N", 0.6667, 0.6667, 0.471], ["N", 0.8333, 1.0, 0.471], ["N", 0.6667, 0.1667, 0.471], ["N", 0.8333, 0.5, 0.471], ["N", 0.0, 0.8333, 0.471], ["N", 1.0, 0.3333, 0.471], ["Ga", 0.1667, 0.6667, 0.4295], ["Ga", 0.3333, 1.0, 0.4295], ["Ga", 0.1667, 0.1667, 0.4295], ["Ga", 0.3333, 0.5, 0.4295], ["Ga", 0.5, 0.8333, 0.4295], ["Ga", 0.5, 0.3333, 0.4295], ["Ga", 0.6667, 0.6667, 0.4295], ["Ga", 0.8333, 1.0, 0.4295], ["Ga", 0.6667, 0.1667, 0.4295], ["Ga", 0.8333, 0.5, 0.4295], ["Ga", 0.0, 0.8333, 0.4295], ["Ga", 1.0, 0.3333, 0.4295], ["N", 0.0, 0.5, 0.4159], ["N", 0.1667, 0.8333, 0.4159], ["N", 0.0, 0.0, 0.4159], ["N", 0.1667, 0.3333, 0.4159], ["N", 0.3333, 0.6667, 0.4159], ["N", 0.3333, 0.1667, 0.4159], ["N", 0.5, 0.5, 0.4159], ["N", 0.6667, 0.8333, 0.4159], ["N", 0.5, 0.0, 0.4159], ["N", 0.6667, 0.3333, 0.4159], ["N", 0.8333, 0.6667, 0.4159], ["N", 0.8333, 0.1667, 0.4159], ["Ga", 0.0, 0.5, 0.3745], ["Ga", 0.1667, 0.8333, 0.3745], ["Ga", 0.0, 0.0, 0.3745], ["Ga", 0.1667, 0.3333, 0.3745], ["Ga", 0.3333, 0.6667, 0.3745], ["Ga", 0.3333, 0.1667, 0.3745], ["Ga", 0.5, 0.5, 0.3745], ["Ga", 0.6667, 0.8333, 0.3745], ["Ga", 0.5, 0.0, 0.3745], ["Ga", 0.6667, 0.3333, 0.3745], ["Ga", 0.8333, 0.6667, 0.3745], ["Ga", 0.8333, 0.1667, 0.3745], ["N", 0.1667, 0.6667, 0.3609], ["N", 0.3333, 1.0, 0.3609], ["N", 0.1667, 0.1667, 0.3609], ["N", 0.3333, 0.5, 0.3609], ["N", 0.5, 0.8333, 0.3609], ["N", 0.5, 0.3333, 0.3609], ["N", 0.6667, 0.6667, 0.3609], ["N", 0.8333, 1.0, 0.3609], ["N", 0.6667, 0.1667, 0.3609], ["N", 0.8333, 0.5, 0.3609], ["N", 0.0, 0.8333, 0.3609], ["N", 1.0, 0.3333, 0.3609], ["H", 0.3333, 1.0, 0.3393], ["H", 0.1667, 0.1667, 0.3393], ["H", 0.3333, 0.5, 0.3393], ["H", 0.5, 0.8333, 0.3393], ["H", 0.6667, 0.6667, 0.3393], ["H", 0.6667, 0.1667, 0.3393], ["H", 0.8333, 0.5, 0.3393], ["H", 0.0, 0.8333, 0.3393], ["H", 1.0, 0.3333, 0.3393], ["Ga", 0.0031, 0.4988, 0.0016], ["Ga", 0.1719, 0.8413, 0.0013], ["Ga", 0.0027, 0.0128, 0.0032], ["Ga", 0.1575, 0.327, 0.9993], ["Ga", 0.3302, 0.6584, 0.0008], ["Ga", 0.3384, 0.1697, 0.0], ["Ga", 0.4928, 0.494, 0.0007], ["Ga", 0.6662, 0.8319, 0.9967], ["Ga", 0.509, 0.0064, 0.9997], ["Ga", 0.6666, 0.3375, 0.0006], ["Ga", 0.8392, 0.6734, 0.9996], ["Ga", 0.8353, 0.1718, 0.0003], ["N", 0.1678, 0.6713, 0.0134], ["N", 0.3393, 0.0036, 0.0139], ["N", 0.1733, 0.1686, 0.0142], ["N", 0.3282, 0.4926, 0.0152], ["N", 0.4994, 0.8316, 0.0118], ["N", 0.5009, 0.3336, 0.0148], ["N", 0.6668, 0.6647, 0.0118], ["N", 0.8305, 0.0005, 0.0127], ["N", 0.6687, 0.1718, 0.0147], ["N", 0.8373, 0.5054, 0.0127], ["N", 0.0029, 0.8421, 0.0132], ["N", 0.9986, 0.3345, 0.0159], ["Ga", 0.1671, 0.6671, 0.055], ["Ga", 0.3351, 0.0012, 0.055], ["Ga", 0.1687, 0.1682, 0.0554], ["Ga", 0.3323, 0.4983, 0.0555], ["Ga", 0.5, 0.8333, 0.054], ["Ga", 0.5, 0.3333, 0.0554], ["Ga", 0.6663, 0.6663, 0.054], ["Ga", 0.8318, 1.0, 0.0548], ["Ga", 0.6668, 0.1675, 0.0552], ["Ga", 0.8336, 0.5002, 0.0547], ["Ga", 0.0003, 0.8342, 0.0552], ["Ga", 1.0, 0.3332, 0.0559], ["N", 0.0, 0.5, 0.0686], ["N", 0.1667, 0.8333, 0.0686], ["N", 0.0, 0.0, 0.0686], ["N", 0.1667, 0.3333, 0.0686], ["N", 0.3333, 0.6667, 0.0686], ["N", 0.3333, 0.1667, 0.0686], ["N", 0.5, 0.5, 0.0686], ["N", 0.6667, 0.8333, 0.0686], ["N", 0.5, 0.0, 0.0686], ["N", 0.6667, 0.3333, 0.0686], ["N", 0.8333, 0.6667, 0.0686], ["N", 0.8333, 0.1667, 0.0686], ["Ga", 0.0, 0.5, 0.1101], ["Ga", 0.1667, 0.8333, 0.1101], ["Ga", 0.0, 0.0, 0.1101], ["Ga", 0.1667, 0.3333, 0.1101], ["Ga", 0.3333, 0.6667, 0.1101], ["Ga", 0.3333, 0.1667, 0.1101], ["Ga", 0.5, 0.5, 0.1101], ["Ga", 0.6667, 0.8333, 0.1101], ["Ga", 0.5, 0.0, 0.1101], ["Ga", 0.6667, 0.3333, 0.1101], ["Ga", 0.8333, 0.6667, 0.1101], ["Ga", 0.8333, 0.1667, 0.1101], ["N", 0.1667, 0.6667, 0.1236], ["N", 0.3333, 1.0, 0.1236], ["N", 0.1667, 0.1667, 0.1236], ["N", 0.3333, 0.5, 0.1236], ["N", 0.5, 0.8333, 0.1236], ["N", 0.5, 0.3333, 0.1236], ["N", 0.6667, 0.6667, 0.1236], ["N", 0.8333, 1.0, 0.1236], ["N", 0.6667, 0.1667, 0.1236], ["N", 0.8333, 0.5, 0.1236], ["N", 0.0, 0.8333, 0.1236], ["N", 1.0, 0.3333, 0.1236], ["Ga", 0.1667, 0.6667, 0.1651], ["Ga", 0.3333, 1.0, 0.1651], ["Ga", 0.1667, 0.1667, 0.1651], ["Ga", 0.3333, 0.5, 0.1651], ["Ga", 0.5, 0.8333, 0.1651], ["Ga", 0.5, 0.3333, 0.1651], ["Ga", 0.6667, 0.6667, 0.1651], ["Ga", 0.8333, 1.0, 0.1651], ["Ga", 0.6667, 0.1667, 0.1651], ["Ga", 0.8333, 0.5, 0.1651], ["Ga", 0.0, 0.8333, 0.1651], ["Ga", 1.0, 0.3333, 0.1651], ["N", 0.0, 0.5, 0.1787], ["N", 0.1667, 0.8333, 0.1787], ["N", 0.0, 0.0, 0.1787], ["N", 0.1667, 0.3333, 0.1787], ["N", 0.3333, 0.6667, 0.1787], ["N", 0.3333, 0.1667, 0.1787], ["N", 0.5, 0.5, 0.1787], ["N", 0.6667, 0.8333, 0.1787], ["N", 0.5, 0.0, 0.1787], ["N", 0.6667, 0.3333, 0.1787], ["N", 0.8333, 0.6667, 0.1787], ["N", 0.8333, 0.1667, 0.1787], ["Ga", 0.0, 0.5, 0.2202], ["Ga", 0.1667, 0.8333, 0.2202], ["Ga", 0.0, 0.0, 0.2202], ["Ga", 0.1667, 0.3333, 0.2202], ["Ga", 0.3333, 0.6667, 0.2202], ["Ga", 0.3333, 0.1667, 0.2202], ["Ga", 0.5, 0.5, 0.2202], ["Ga", 0.6667, 0.8333, 0.2202], ["Ga", 0.5, 0.0, 0.2202], ["Ga", 0.6667, 0.3333, 0.2202], ["Ga", 0.8333, 0.6667, 0.2202], ["Ga", 0.8333, 0.1667, 0.2202], ["N", 0.1667, 0.6667, 0.2337], ["N", 0.3333, 1.0, 0.2337], ["N", 0.1667, 0.1667, 0.2337], ["N", 0.3333, 0.5, 0.2337], ["N", 0.5, 0.8333, 0.2337], ["N", 0.5, 0.3333, 0.2337], ["N", 0.6667, 0.6667, 0.2337], ["N", 0.8333, 1.0, 0.2337], ["N", 0.6667, 0.1667, 0.2337], ["N", 0.8333, 0.5, 0.2337], ["N", 0.0, 0.8333, 0.2337], ["N", 1.0, 0.3333, 0.2337], ["H", 0.3333, 1.0, 0.2553], ["H", 0.1667, 0.1667, 0.2553], ["H", 0.3333, 0.5, 0.2553], ["H", 0.5, 0.8333, 0.2553], ["H", 0.6667, 0.6667, 0.2553], ["H", 0.6667, 0.1667, 0.2553], ["H", 0.8333, 0.5, 0.2553], ["H", 0.0, 0.8333, 0.2553], ["H", 1.0, 0.3333, 0.2553], ["Al", 0.63, 0.7364, 0.9288], ["O", 0.3534, 0.4315, 0.6705], ["O", 0.809, 0.8963, 0.8464], ["O", 0.2862, 0.5718, 0.9657], ["O", 0.2887, 0.6433, 0.6308], ["B", 0.9564, 0.9381, 0.8521], ["O", 0.6219, 0.6992, 0.6937], ["O", 0.9217, 0.9697, 0.6928], ["O", 0.999, 0.8819, 0.8277], ["O", 0.6529, 0.2465, 0.7295], ["B", 0.4752, 0.1011, 0.9002], ["Al", 0.6918, 0.7523, 0.7579], ["Al", 0.0246, 0.5397, 0.7406], ["O", 0.0816, 0.4261, 0.7283], ["O", 0.3593, 0.0667, 0.738], ["O", 0.0346, 0.2673, 0.6751], ["O", 0.7704, 0.9077, 0.7372], ["O", 0.1559, 0.4287, 0.9295], ["Al", 0.8518, 0.7301, 0.8141], ["O", 0.1053, 0.2248, 0.7261], ["Al", 0.889, 0.4602, 0.8973], ["O", 0.4741, 0.5843, 0.8719], ["O", 0.366, 0.9853, 0.9116], ["O", 0.0374, 0.0847, 0.8556], ["O", 0.5304, 0.0404, 0.634], ["O", 0.2191, 0.3436, 0.6297], ["O", 0.8105, 0.4965, 0.8697], ["Al", 0.9753, 0.3068, 0.9453], ["O", 0.0149, 0.0277, 0.6374], ["O", 0.291, 0.8279, 0.754], ["Al", 0.5216, 0.5174, 0.6915], ["B", 0.6708, 0.4613, 0.6433], ["O", 0.4979, 0.0143, 0.7825], ["O", 0.3174, 0.9078, 0.6939], ["B", 0.6994, 0.5036, 0.8596], ["O", 0.6478, 0.3486, 0.9616], ["B", 0.0211, 0.2863, 0.7326], ["O", 0.116, 0.7735, 0.8556], ["O", 0.3715, 0.7288, 0.8818], ["O", 0.4446, 0.6342, 0.9215], ["O", 0.7345, 0.0235, 0.7877], ["Al", 0.4166, 0.5336, 0.7522], ["O", 0.8958, 0.5808, 0.924], ["O", 0.8439, 0.454, 0.7428], ["O", 0.0553, 0.2289, 0.9678], ["Al", 0.6661, 0.0123, 0.6466], ["Al", 0.3957, 0.7717, 0.8335], ["B", 0.6861, 0.5589, 0.7365], ["Al", 0.9652, 0.77, 0.7133], ["O", 0.515, 0.7246, 0.7536], ["O", 0.6767, 0.8335, 0.959], ["O", 0.0515, 0.8395, 0.6793], ["Al", 0.2344, 0.5843, 0.7939], ["O", 0.9012, 0.7071, 0.9608], ["Al", 0.0705, 0.5892, 0.8474], ["O", 0.2342, 0.985, 0.7985], ["O", 0.7668, 0.5827, 0.6318], ["Al", 0.9299, 0.086, 0.6643], ["O", 0.5671, 0.4065, 0.8645], ["O", 0.7334, 0.278, 0.7783], ["Al", 0.2247, 0.8821, 0.7262], ["O", 0.1847, 0.8709, 0.6364], ["Al", 0.7464, 0.0448, 0.7489], ["O", 0.6298, 0.3266, 0.6306], ["Al", 0.1823, 0.7937, 0.6709], ["B", 0.0588, 0.8153, 0.879], ["O", 0.6664, 0.8746, 0.6307], ["Al", 0.2163, 0.7054, 0.8968], ["B", 0.9693, 0.5682, 0.7969], ["O", 0.5185, 0.0451, 0.9612], ["O", 0.2848, 0.4812, 0.7764], ["O", 0.3768, 0.4465, 0.7191], ["O", 0.0689, 0.6941, 0.7214], ["Al", 0.4934, 0.169, 0.649], ["O", 0.6251, 0.794, 0.8936], ["Al", 0.2212, 0.3213, 0.6956], ["Al", 0.189, 0.939, 0.8323], ["O", 0.2244, 0.6117, 0.832], ["O", 0.8065, 0.199, 0.9632], ["O", 0.6373, 0.1021, 0.8338], ["Al", 0.1542, 0.0127, 0.6557], ["B", 0.1806, 0.15, 0.8589], ["O", 0.5345, 0.1767, 0.6846], ["Al", 0.9356, 0.339, 0.6597], ["O", 0.538, 0.1145, 0.8754], ["O", 0.1842, 0.6647, 0.9335], ["B", 0.5199, 0.0458, 0.8501], ["O", 0.4447, 0.4413, 0.9635], ["Al", 0.063, 0.7285, 0.9396], ["O", 0.1464, 0.6227, 0.6697], ["Al", 0.6822, 0.2233, 0.9429], ["B", 0.8164, 0.6282, 0.9373], ["Al", 0.7334, 0.8734, 0.6996], ["O", 0.5999, 0.5592, 0.7579], ["O", 0.1902, 0.8692, 0.9618], ["O", 0.7283, 0.6304, 0.844], ["O", 0.5453, 0.2183, 0.9189], ["B", 0.3467, 0.4238, 0.6413], ["O", 0.6998, 0.6219, 0.9287], ["B", 0.7453, 0.3234, 0.7512], ["Al", 0.0745, 0.0583, 0.7141], ["O", 0.6312, 0.4616, 0.7164], ["Al", 0.482, 0.3202, 0.9419], ["O", 0.4731, 0.4962, 0.6287], ["O", 0.0371, 0.4698, 0.6322], ["O", 0.967, 0.8596, 0.8778], ["O", 0.0301, 0.4796, 0.9632], ["Al", 0.6492, 0.7348, 0.8592], ["O", 0.8449, 0.3128, 0.9188], ["O", 0.5668, 0.795, 0.8341], ["O", 0.9084, 0.6451, 0.7914], ["O", 0.609, 0.4415, 0.669], ["O", 0.5743, 0.9793, 0.7339], ["O", 0.3823, 0.7535, 0.7956], ["O", 0.8381, 0.1713, 0.6358], ["Al", 0.3402, 0.9958, 0.7727], ["O", 0.8884, 0.2022, 0.7407], ["O", 0.0644, 0.5452, 0.8834], ["O", 0.0834, 0.926, 0.7319], ["Al", 0.6546, 0.1275, 0.798], ["O", 0.3307, 0.1422, 0.6361], ["O", 0.7571, 0.7914, 0.7932], ["O", 0.8237, 0.3725, 0.6779], ["O", 0.1121, 0.7965, 0.9041], ["Al", 0.3378, 0.4678, 0.9372], ["Al", 0.4559, 0.8464, 0.7631], ["O", 0.9502, 0.5012, 0.8218], ["O", 0.2426, 0.0681, 0.8579], ["O", 0.2567, 0.29, 0.8628], ["Al", 0.5016, 0.0802, 0.7178], ["Al", 0.7227, 0.9051, 0.8147], ["O", 0.7386, 0.0136, 0.6791], ["B", 0.1649, 0.5817, 0.6442], ["O", 0.1927, 0.1399, 0.6853], ["O", 0.3955, 0.9287, 0.8426], ["Al", 0.4171, 0.4014, 0.8769], ["B", 0.1683, 0.543, 0.948], ["O", 0.3958, 0.3681, 0.9148], ["O", 0.0726, 0.5681, 0.7783], ["Al", 0.3531, 0.0104, 0.9477], ["Al", 0.6784, 0.3496, 0.6965], ["O", 0.8065, 0.6895, 0.7337], ["B", 0.4643, 0.681, 0.8918], ["O", 0.3499, 0.1614, 0.9604]]}, "definitions": "The barrier for holes is the channel's valence edge less the insulator's, and that for electrons is the insulator's conduction edge less the channel's. By our own rule, the glass's valence edge passes over one filled level for every 20 anions, which in oxides usually puts it 0.2 to 0.7 eV under the highest, and with nitrogen can put it further. Its conduction edge passes over up to as many empty levels that are spread over fewer than ten atoms.", "run_times": ["r²SCAN and HSE06 on the channel's crystal (4 atoms): 11 s on 16 vCPUs (Intel Xeon).", "melt, quench and vibrations of the glass with PET-MAD, 6 runs (125 atoms): 1,975 to 2,068 s each on 4 vCPUs (AMD EPYC).", "r²SCAN relaxation of the glass in the DFT code, 6 runs (125 atoms): 173 to 475 s each on 16 vCPUs (AMD EPYC, Intel Xeon).", "levels of the glass in the DFT code, once with HSE06 and twice with dielectric-dependent PBE0, 6 runs (125 atoms): 209 to 806 s each on 16 vCPUs (AMD EPYC).", "melt and quench of the insulator on the channel with PET-MAD, 10 runs (312 atoms): 1,537 to 1,995 s each on 16 vCPUs (AMD EPYC).", "r²SCAN relaxation of the stack in the DFT code, 10 runs (402 atoms): 448 to 1,365 s each on 16 vCPUs (AMD EPYC, Intel Xeon)."]}